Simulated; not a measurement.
{"formula": "Ag2Mo2O7", "space_group": "P-1", "property": "vacancy", "of": {"defect": "O vacancy", "site": ["O", "2i", 0.374, 0.9904, 0.2174], "charge": 0}, "method": {"name": "r²SCAN supercell, relaxed in a fixed cell", "program": "dft", "known_error": "In 25 pure metals the vacancy's energy was 0.3 eV from the measured one on average and up to 1.1 eV off, and O's in twelve oxides 0.8 eV and up to 1.9; no alloy or metallic compound was checked, and of magnetic compounds only two oxides, whose O vacancies were 0.3 and 0.9 eV too high."}, "notes": ["It is in a supercell of 88 atoms that repeats every 10.0 Å.", "In the compound the chemical potential of O is at most its element's, and wherever it is lower, the vacancy costs less by as much.", "Only the neutral defect was calculated, though in a crystal with a gap a charged one may cost less.", "An element's sites are numbered in the order in which the structure lists them.", "The remaining notes are on the crystal's structure and ground state.", "r²SCAN puts Cu's and Ag's filled d levels too high, so such a compound's gap is typically 0.8 to 1.5 eV too narrow, and can close."], "structure": {"cell": {"a": 6.07, "b": 7.523, "c": 7.672, "alpha": 111.51, "beta": 92.5, "gamma": 113.14}, "sites": [["Ag", "2i", 0.2061, 0.2135, 0.2255], ["Ag", "2i", 0.2266, 0.7286, 0.5428], ["Mo", "2i", 0.2408, 0.7295, 0.0433], ["Mo", "2i", 0.3293, 0.3247, 0.7472], ["O", "2i", 0.075, 0.3789, 0.8928], ["O", "2i", 0.1388, 0.7502, 0.8383], ["O", "2i", 0.1669, 0.0537, 0.6667], ["O", "2i", 0.2501, 0.3902, 0.5647], ["O", "2i", 0.3571, 0.6409, 0.2682], ["O", "2i", 0.374, 0.9904, 0.2174], ["O", "2i", 0.4955, 0.3347, 0.0329]], "relaxed_in": "r²SCAN", "starting_structure": "a measured one from the Crystallography Open Database"}, "values": {"formation_energy_with_its_atom_put_in_its_element_eV": 3.51, "the_same_with_no_atom_moved_eV": 4.87, "element_as": "O₂ molecules", "change_of_net_moment_muB": 0.0}, "ground_state": {"method": "r²SCAN", "program": "dft", "energy_above_hull_meV_per_atom": 0, "magnetic_order": "none"}, "notes_on_the_results": {"notes": ["Of the sites that DFT relaxed, the cheapest is O6.", "Relaxing moves the nearest atom, Mo, by 0.13 Å outwards. The distances that shorten by 0.4 Å or more, to under 3.6 Å, are 1 Mo–Mo from 3.24 to 2.66 Å, 1 Ag–O from 3.51 to 2.30 Å, 1 Ag–Ag from 3.69 to 3.24 Å, 1 Ag–O from 3.26 to 2.51 Å, 1 Mo–O from 3.98 to 3.35 Å, 1 O–O from 3.70 to 2.87 Å and 4 more, which may include new bonds. Further out, 2 O move by 0.6 to 1.5 Å.", "The crystal's gap in r²SCAN is 2.03 eV, and the vacancy leaves 2.0 electrons in it, about 0.9 eV above the valence band.", "A learned potential (PET-OMat) gave DFT its first guesses, and found no other low minimum by pushing the atoms around this vacancy. Also relaxed: O2 from its first guess, at the same energy (its largest move is O's 1.29 Å, its shortest new contact is Ag–O at 2.52 Å and its highest filled level lies about 0.9 eV above the valence band); O4, 0.30 eV higher (its largest move is Ag's 1.38 Å, its shortest new contact is Ag–Ag at 2.73 Å and its highest filled level lies about 0.8 eV above the valence band); O5 from the undistorted crystal, 0.40 eV higher (its largest move is Ag's 1.32 Å, its shortest new contact is Ag–Ag at 2.67 Å and its highest filled level lies about 0.7 eV above the valence band); O3, 0.48 eV higher; O6 from the undistorted crystal, 0.53 eV higher; O2 from the undistorted crystal, 0.54 eV higher; O5 from its first guess, 0.57 eV higher; O5 from a pushed guess, 0.89 eV higher; O1 from the undistorted crystal, 1.05 eV higher. A further site was relaxed only with that potential, which can't rule out O7."]}, "run_times": {"this_property": ["The learned potential PET-OMat, relaxations of a supercell with a vacancy (87 atoms, 7 defect positions): 3.5 min on 16 vCPUs (AMD EPYC).", "r²SCAN relaxation in a fixed cell, 12 runs (87 atoms, 8 k-points): from 61 s (9 steps) to 3.8 min (12 steps) on 16 vCPUs, summing to 24 min.", "r²SCAN relaxation in a fixed cell, 4 runs (8 k-points): from 5 s (88 atoms, 7 steps) to 7 s (87 atoms, 14 steps) on one H100 GPU, summing to 24 s.", "r²SCAN single point, 25 runs: from 9 s (22 atoms, 32 k-points) to 15 min (87 atoms, 8 k-points, spin-polarised) on 4 vCPUs, summing to 88 min.", "r²SCAN single point, 10 runs (87 atoms, 8 k-points, spin-polarised): 4 to 5 s each on one H100 GPU, summing to 48 s.", "r²SCAN single point, 7 runs (87 atoms): from 51 s to 2.2 min (both of those: 8 k-points, spin-polarised) on 16 vCPUs, summing to 8.9 min.", "Together these used 16 vCPU-hours and 72 s of an H100.", "Its runs, timed or not, include those on the perfect crystal, but not any shared ones behind its element's energy."]}}